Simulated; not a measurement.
{"formula": "RbTlSbF5", "space_group": "Cmcm", "property": "effective masses", "method": {"name": "r²SCAN without spin–orbit coupling or phonons, as the bare bands' conductivity masses, averaged over each edge's carriers at 300 K", "program": "The DFT code and BoltzTraP2 26.3.1"}, "notes": ["A carrier's mass is the harmonic mean over directions.", "The distance to the next band is the least at one k-point, among the states within 0.1 eV of the edge.", "A density-of-states mass gives the effective density of states at 300 K, and can lie under the conductivity mass where a band isn't parabolic.", "Spin–orbit coupling on its heavy atoms can change the masses markedly.", "The remaining notes are on the crystal's structure and ground state.", "Without spin–orbit coupling, the gap in r²SCAN of a halide of Tl or Pb is typically about 10% too narrow.", "With spin–orbit coupling a gap in r²SCAN is usually too narrow, so it needn't be nearer the real one than the gap without."], "caution": "Some of these results are doubtful; see the notes after them.", "structure": {"cell": {"a": 6.347, "b": 13.572, "c": 6.943}, "sites": [["Rb", "4c", 0, 0.0594, 0.25], ["Tl", "4c", 0, 0.7454, 0.25], ["Sb", "4c", 0, 0.4116, 0.25], ["F", "4c", 0, 0.2672, 0.25], ["F", "16h", 0.2368, 0.3833, 0.048]], "relaxed_in": "r²SCAN", "starting_structure": "a calculated one, made by putting other elements into a structure from the Materials Project or the Crystallography Open Database and relaxing it with the learned potential PET-OMat"}, "values": {"electron_mass_mₑ": 0.9, "electron_masses_by_direction_mₑ": {"along b": 0.61, "along a": 0.95, "along c": 1.6}, "electron_density_of_states_mass_mₑ": 0.97, "effective_density_of_conduction_states_at_300_K_per_cm3": 2.4e+19, "conduction_bottom_at": "Γ", "distance_to_the_next_conduction_band_eV": 0.06, "hole_mass_mₑ": 4.3, "hole_masses_by_direction_mₑ": {"along b": 3.0, "along c": 5.1, "along a": 5.6}, "hole_density_of_states_mass_mₑ": 3.8, "effective_density_of_valence_states_at_300_K_per_cm3": 1.8e+20, "valence_top_at": "Γ", "distance_to_the_next_valence_band_eV": 0.06}, "ground_state": {"method": "r²SCAN", "program": "dft", "energy_above_hull_meV_per_atom": 20, "magnetic_order": "none"}, "notes_on_the_results": {"notes": ["The remaining notes are on the crystal's structure and ground state.", "The crystal lies 20 meV per atom above another structure of this formula, one from our own calculations in space group Cmcm too but with its atoms arranged differently."], "on_the_method": {"known_error": "We have no test on bands as narrow as its holes', whose masses depend strongly on the functional, and whose real carriers often hop as small polarons."}}, "run_times": {"this_property": ["r²SCAN single point with band energies (16 atoms, 36 k-points, bands at 40 k-points): 21 s on 4 vCPUs (Intel Xeon).", "r²SCAN single point with band energies, 4 runs (16 atoms, 36 k-points): from 15 s (bands at 155 k-points) to 41 s (bands at 320 k-points) on 16 vCPUs (Intel Xeon), summing to 95 s.", "BoltzTraP2, band interpolation and Boltzmann transport (16 atoms, 4 bands, 382 irreducible k-points): 5 s on 4 vCPUs (AMD EPYC).", "Together these used 27 vCPU-minutes."]}}